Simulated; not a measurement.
{"formula": "BaSr7Cu2Co6O24", "space_group": "Amm2", "property": "band gap", "method": {"name": "HSE06, without phonons or spin–orbit coupling", "program": "dft", "known_error": "In our tests HSE06 left no gap in two magnets that are measured to have one of about 1 eV or more."}, "notes": ["The calculation keeps the crystal's symmetry, so it could miss a gap that needs orbitals or charges to order, or atoms to pair.", "The remaining notes are on the crystal's structure and ground state.", "r²SCAN binds monovalent Cu in oxides too weakly against divalent Cu and the metal, by about 0.1 eV for each Cu atom in our test against measurement. So it makes Cu₂O unstable against CuO and Cu, though the real one is stable.", "r²SCAN+U can choose the wrong magnetic order, or give one to a crystal that really has none."], "caution": "Some of these results are doubtful; see the notes after them.", "structure": {"cell": {"a": 7.788, "b": 10.829, "c": 10.796}, "sites": [["Ba", "2a", 0, 0, -0.0006], ["Sr", "2a", 0, 0, 0.4999], ["Sr", "2b", 0.5, 0, -0.0014], ["Sr", "2b", 0.5, 0, 0.5001], ["Sr", "4d", 0, 0.2512, 0.2497], ["Sr", "4e", 0.5, 0.2511, 0.2494], ["Cu", "4c", 0.2509, 0, 0.2501], ["Co", "4c", 0.2512, 0, 0.7487], ["Co", "8f", 0.251, 0.2487, 0.4995], ["O", "2a", 0, 0, 0.2554], ["O", "2a", 0, 0, 0.7409], ["O", "2b", 0.5, 0, 0.2511], ["O", "2b", 0.5, 0, 0.7532], ["O", "4d", 0, 0.2438, 0.5031], ["O", "4e", 0.5, 0.2508, 0.4963], ["O", "8f", 0.2559, 0.1215, 0.6273], ["O", "8f", 0.2505, 0.129, 0.3796], ["O", "8f", 0.2502, 0.1242, 0.8687], ["O", "8f", 0.2549, 0.132, 0.1212]], "relaxed_in": "r²SCAN+U (U = 2.3 eV on Co)", "starting_structure": "a calculated one from the Materials Project"}, "values": {"band_gap_eV": 0.0, "sizes_of_the_largest_moments_within_atomic_spheres_μB": {"Co": 2.49, "Cu": 0.55, "O": 0.13}}, "ground_state": {"method": "r²SCAN+U", "program": "dft", "energy_above_hull_meV_per_atom": 98, "band_gap_eV": 0.0, "magnetic_order": "ferromagnetic"}, "notes_on_the_results": {"notes": ["Neither spin has a gap at the Fermi level in HSE06.", "HSE06's run for the gap ends with other moments than the ground state's: the net moment per formula unit goes from 16.74 to 14.44 μB and some moments are opposed to the others.", "The remaining notes are on the crystal's structure and ground state.", "The crystal comes out as a metal with its U, which suits insulators: a U favours moments, and an order of charges or orbitals that would open a gap can be missed."]}, "run_times": {"this_property": ["HSE06 single point with band energies, 2 runs (40 atoms, 32 k-points, bands at 4 k-points, spin-polarised): 6.1 to 14 min each on 32 vCPUs (Intel Xeon).", "PBEsol+U single point, 6 runs (40 atoms, 8 k-points, spin-polarised): 43 to 65 s each on 4 vCPUs (Intel Xeon), summing to 5.7 min.", "PBEsol+U search for the lowest filling of the orbitals (40 atoms, 8 k-points, spin-polarised, light settings): 6.9 min on 16 vCPUs (AMD EPYC).", "Together these used 13 vCPU-hours."]}}